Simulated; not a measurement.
{"formula": "Cs2Rb4Au2O", "space_group": "I4/mmm", "property": "Bader charges", "method": {"name": "r²SCAN, with Bader's analysis of the density", "program": "our DFT code", "known_error": "In our tests on over 100 crystals, our DFT code's and VASP's mean charges of an element differed by 0.01 e in the median, and by about 0.3 e at most, in perchlorates, where our DFT code's match a calculation with all the electrons."}, "notes": ["A Bader charge is not an oxidation state: in a salt it's usually smaller, and in an alloy it also counts how the atoms share the space.", "Our own script averages the atoms' charges, and gives any maximum of the density on a bond between two like atoms of a non-metal or metalloid to those atoms.", "Electrons between the atoms, as in an electride, count as an atom's unless the density has a maximum there.", "The values leave out spin–orbit coupling."], "structure": {"cell": {"a": 7.988, "c": 11.677}, "sites": [["Cs", "4e", 0, 0, 0.2361], ["Rb", "8h", 0.2362, 0.2362, 0], ["Au", "4d", 0, 0.5, 0.25], ["O", "2a", 0, 0, 0]], "relaxed_in": "r²SCAN", "starting_structure": "a calculated one from the Alexandria database"}, "values": {"mean_charges_e": {"Cs": 0.62, "Rb": 0.67, "Au": -1.21, "O": -1.46}, "mean_basin_volumes_Å3": {"Cs": 44.3, "Rb": 34.8, "Au": 62.7, "O": 18.1}, "electrons_outside_the_atoms_per_formula_unit": 0.03}, "ground_state": {"method": "r²SCAN", "program": "our DFT code", "energy_above_hull_meV_per_atom": 65, "magnetic_order": "none"}, "notes_on_the_results": {"notes": ["The density has maxima away from the nuclei, whose 0.03 electrons per formula unit belong to no atom."]}, "run_times": {"this_property": ["Our DFT code, r²SCAN single point with Bader charges (9 atoms, 6×6×6 k-mesh): 11 s on 4 vCPUs (AMD EPYC)."]}}